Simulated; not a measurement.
{"formula": "AgCu2SbSe4", "space_group": "I-42m", "property": "Seebeck coefficient against doping and temperature", "of": {"carriers": "holes"}, "method": {"name": "Boltzmann equation at a constant relaxation time, on r²SCAN's bands with spin–orbit coupling", "program": "The DFT code and BoltzTraP2 26.3.1", "known_error": "In our tests on six undoped semimetals at 300 K, it had the wrong sign in four, and missed the measured coefficients by 9 to 177 μV/K. In later tests with the DFT code on ScAs and WSi₂, whose bands overlap by over 1 eV, it had the right signs, and missed their small coefficients by up to 7 μV/K. In our tests on 18 doped crystals with gaps under 1 eV in r²SCAN, it missed 76 measured coefficients by 24 μV/K in the median, and nine in ten by under 100."}, "notes": ["BoltzTraP2 interpolated the bands from 280 k-points that symmetry leaves distinct, and misses further points near the edges by about 1 meV.", "Each mass is that of one parabolic band with as many holes and the same conductivity or Seebeck coefficient. Those are of the holes alone, and count the undoped crystal's own among them.", "The values without an axis are for grains of all orientations side by side.", "While one sign of carrier conducts, the coefficient depends on how the relaxation time changes with energy, and not on its length. The second set of values has scattering in proportion to the density of states, which in doped crystals missed measurements by more, nearly always falling short, and sometimes had the wrong sign. Among undoped semimetals it had the measured sign in CoSi, NbP, NbAs, TaAs and ScAs, but on r²SCAN's bands not in Fe₂VAl.", "Doping only moves the Fermi level in the static crystal's bands, which is crude at 10²¹ per cm³. Phonon drag and polarons are left out, and whether the crystal can be so doped or so heated isn't calculated.", "The remaining notes are on the crystal's structure and ground state.", "r²SCAN puts Cu's and Ag's filled d levels too high, so such a compound's gap is typically 0.6 to 1.1 eV too narrow, and can close."], "caution": "Some of these results are doubtful; see the notes after them.", "values": {"net_doping_per_cm3": [1e+18, 1e+19, 1e+20, 1e+21], "seebeck_coefficient_microvolt_per_K": {"300 K": [-5, 8, 92, 57], "600 K": [10, 18, 82, 107], "900 K": [30, 34, 68, 133]}, "seebeck_coefficient_with_scattering_by_density_of_states_microvolt_per_K": {"300 K": [-52, -49, -1, 21], "600 K": [-39, -39, -26, 32], "900 K": [-22, -22, -18, 26]}, "seebeck_coefficient_by_axis_microvolt_per_K": {"a": {"300 K": [-15, -3, 86, 59], "600 K": [-4, 3, 71, 109], "900 K": [12, 16, 53, 134]}, "c": {"300 K": [16, 29, 102, 53], "600 K": [43, 50, 105, 102], "900 K": [72, 75, 102, 131]}}, "conductivity_over_relaxation_time_1e18_per_ohm_m_s": {"300 K": [3.9, 3.9, 5.2, 36], "600 K": [7.6, 7.6, 8.3, 34], "900 K": [13, 13, 13, 32]}, "conductivity_over_relaxation_time_by_axis_1e18_per_ohm_m_s": {"a": {"300 K": [4.0, 3.9, 5.1, 35], "600 K": [7.9, 7.8, 8.3, 34], "900 K": [13, 13, 14, 32]}, "c": {"300 K": [3.6, 3.7, 5.5, 37], "600 K": [7.0, 7.0, 8.2, 35], "900 K": [11, 11, 12, 32]}}, "undoped_seebeck_coefficient_microvolt_per_K": {"300 K": -7, "600 K": 9, "900 K": 30}, "undoped_seebeck_coefficient_with_scattering_by_density_of_states_microvolt_per_K": {"300 K": -52, "600 K": -39, "900 K": -22}, "undoped_seebeck_coefficient_by_axis_microvolt_per_K": {"a": {"300 K": -16, "600 K": -5, "900 K": 12}, "c": {"300 K": 14, "600 K": 42, "900 K": 72}}, "undoped_conductivity_over_relaxation_time_1e18_per_ohm_m_s": {"300 K": 3.9, "600 K": 7.6, "900 K": 13}, "undoped_conductivity_over_relaxation_time_by_axis_1e18_per_ohm_m_s": {"a": {"300 K": 4.0, "600 K": 7.9, "900 K": 13}, "c": {"300 K": 3.6, "600 K": 7.0, "900 K": 11}}, "undoped_carriers_of_each_sign_per_cm3": {"300 K": 3.4e+19, "600 K": 8.1e+19, "900 K": 1.7e+20}, "fermi_level_below_the_valence_band_top_eV": {"300 K": [0.02, 0.03, 0.07, 0.24], "600 K": [0.01, 0.01, 0.05, 0.22], "900 K": [0.0, 0.0, 0.03, 0.19]}, "conductivity_mass_in_electron_masses": {"300 K": [0.67, 0.67, 0.7, 0.79], "600 K": [0.74, 0.74, 0.75, 0.84], "900 K": [0.82, 0.82, 0.83, 0.92]}, "seebeck_mass_in_electron_masses": {"300 K": [1.2, 1.2, 1.3, 1.9], "600 K": [1.6, 1.6, 1.6, 2.0], "900 K": [1.8, 1.8, 1.8, 2.0]}, "highest_power_factor_over_relaxation_time_1e10_W_per_m_K2_s": {"300 K": 12, "600 K": 39, "900 K": 57}, "doping_at_that_power_factor_per_cm3": {"300 K": 5e+20, "600 K": 1e+21, "900 K": 1e+21}, "seebeck_coefficient_at_that_power_factor_microvolt_per_K": {"300 K": 78, "600 K": 107, "900 K": 133}, "with_a_coefficient_of_at_least_100_microvolt_per_K": {"highest_power_factor_over_relaxation_time_1e10_W_per_m_K2_s": {"300 K": 11}, "doping_at_that_power_factor_per_cm3": {"300 K": 3e+20}, "seebeck_coefficient_at_that_power_factor_microvolt_per_K": {"300 K": 100}}, "overlap_of_these_bands_eV": 0.08}, "structure": {"cell": {"a": 5.849, "c": 11.297}, "sites": [["Ag", "2a", 0, 0, 0], ["Cu", "4d", 0, 0.5, 0.25], ["Sb", "2b", 0, 0, 0.5], ["Se", "8i", 0.245, 0.245, 0.3594]], "relaxed_in": "r²SCAN", "starting_structure": "a calculated one from the Alexandria database"}, "ground_state": {"method": "r²SCAN", "program": "dft", "energy_above_hull_meV_per_atom": 15, "magnetic_order": "none"}, "notes_on_the_results": {"notes": ["The undoped crystal's own electrons and holes change the coefficient by 10 μV/K or more up to 10²⁰ per cm³ at 300 K, up to 10²⁰ at 600 K and up to 10²¹ at 900 K, and the second set's often at heavier doping and lower temperature too. Those values, of which some even have their sign reversed, hang on the overlap, and on giving electrons and holes the same relaxation time. r²SCAN can close a real gap.", "The bands have an overlap of 0.08 eV, against an overlap of 0.06 eV without spin–orbit coupling. A narrow gap or an overlap can change much with the method, and these results with it.", "Within 0.3 eV of their top, the valence bands have maxima at a point near k = (0.04, 0, 0.01) (one valley), at a point near k = (0.06, 0.01, 0.01) (one valley, with one spin, 0.12 eV lower) and at a point near k = (0.04, 0.04, 0) (one valley, with one spin, 0.13 eV lower). Here k is in the reciprocal axes of the conventional cell. Valleys with a barrier of under 15 meV between them count as one. Where the coupling parts the spins, a valley that is named for a point may lie beside it.", "If the real crystal has a gap, even HSE06 may leave it too narrow or closed, since the structure was relaxed without one, which can move the bonds that set it.", "The undoped values hang on the overlap, and the coefficient above all on the assumption that electrons and holes have the same relaxation time. At 600 and 900 K the two sets disagree even in its sign, so the bands alone don't settle it.", "The highest power factor is sought among the dopings of 10¹⁷ to 10²¹ per cm³ that give the coefficient the carriers' own sign, and leave the Fermi level within 0.5 eV of the overlap. At 600 and 900 K it is still rising at one of those limits. At 300 K its coefficient is under 100 μV/K in size, so the carriers' own conduction of heat would leave a poor thermoelectric."]}, "run_times": {"this_property": ["r²SCAN+SOC single point with band energies, 4 runs (8 atoms, 245 k-points): from 22 s (bands at 29 k-points) to 63 s (bands at 155 k-points) on 16 vCPUs (AMD EPYC), summing to 2.4 min.", "BoltzTraP2, band interpolation and Boltzmann transport (8 atoms, 12 bands, 280 irreducible k-points): 12 s on 4 vCPUs (AMD EPYC).", "BoltzTraP2, band interpolation and search for valleys (8 atoms, 12 bands, 280 irreducible k-points): 11 s on 4 vCPUs (AMD EPYC).", "Together these used 40 vCPU-minutes."]}}